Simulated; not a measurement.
{"formula": "Y5Au", "space_group": "C2/m", "property": "a calculation that gave no result", "of": {"calculation": "a Mössbauer calculation", "settings": {"element": "Au"}}, "method": {"name": "a Mössbauer calculation, for the crystal as relaxed in r²SCAN", "program": "dft"}, "notes": ["The remaining notes are on the crystal's structure and ground state.", "r²SCAN can give a metal moments that are too large, or that the real one lacks, and can choose the wrong order."], "caution": "The crystal's structure or ground state is in some doubt; see the notes after the results.", "structure": {"cell": {"a": 12.313, "b": 3.687, "c": 8.662, "beta": 113.15}, "sites": [["Y", "2a", 0, 0, 0], ["Y", "4i", 0.3286, 0, 0.2038], ["Y", "4i", 0.3642, 0, 0.6318], ["Au", "2c", 0, 0, 0.5]], "relaxed_in": "r²SCAN", "starting_structure": "a calculated one from the Alexandria database"}, "ground_state": {"method": "r²SCAN", "program": "dft", "energy_above_hull_meV_per_atom": 96, "magnetic_order": "ferromagnetic", "kind_of_order_is_decided_in_this_method": false}, "notes_on_the_results": {"notes": ["The electrons settled in another state when they were calculated again.", "The remaining notes are on the crystal's structure and ground state.", "The magnetic order is undecided, since a rougher run with opposed spins, which are slight within the atomic spheres, ended near or below parallel spins and wasn't followed up."]}, "run_times": {"this_calculation": ["r²SCAN single point with electric field gradients, 3 runs (6 atoms, spin-polarised, 800 eV cutoff): from 2.7 min (1,152 k-points) to 13 min (2,304 k-points) on 16 vCPUs, summing to 24 min."]}}